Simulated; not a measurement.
{"formula": "TaW", "space_group": "Cmme", "property": "optical response and colour of a metal", "method": {"name": "r²SCAN", "program": "dft", "known_error": "In our tests on 21 metals, its reflectance near 633 nm missed the measured one by 4 percentage points in the median, but by 19 to 28 in copper, TiN and AuAl₂, and in an earlier test by 38 in VN."}, "notes": ["The spectrum is that of independent particles, without local fields or spin–orbit coupling. The free electrons' damping isn't calculated, but taken as 0.1 eV. The transitions between bands are smeared by 0.1 eV, and their lifetimes, which would smooth peaks and dips, are left out.", "A reflectance is a flat surface's at normal incidence, and the colour is that of its mirror reflection in daylight. They and ε are means over polarisations. The film is free-standing and has that mean ε, and the sunlight is AM1.5G. The sphere is far smaller than the wavelength, and a value for a range is a mean over photon energy.", "The lowest plasmon is taken as the first energy at which ε₁ rises through zero with an ε₂ under 2, or under 5 if that zero is sharp."], "values": {"unscreened_plasma_energy_of_free_electrons_eV": 7.14, "least_unscreened_plasma_energy_over_polarisations_eV": 6.66, "polarisation_of_plasmon_and_onset": "along a", "lowest_plasmon_eV": null, "interband_onset_eV": null, "reflectance_percent": {"450 nm": 52, "550 nm": 54, "633 nm": 57, "650 nm": 58}, "permittivity_at_633_nm": {"ε1": -2.3, "ε2": 22}, "interband_ε2": {"0.5 eV": 58, "0.75 eV": 35, "1 eV": 24, "1.25 eV": 22, "1.5 eV": 23, "2 eV": 21, "3 eV": 18, "5 eV": 17}, "plasmonic_quality_−ε1/ε2_at_633_nm": 0.11, "colour_CIELAB": {"L*": 79, "a*": 1, "b*": 2, "C*": 3}, "sunlight_absorbed_by_an_opaque_piece_percent": 36, "daylight_through_a_10_nm_film_percent": 21, "width_of_hyperbolic_range_eV": 0.0, "absorption_of_a_small_sphere_in_water_um2_per_um3": {"400 to 700 nm": 13, "700 to 1350 nm": 4.9}, "mean_interband_ε2_from_800_to_2500_nm": 30}, "structure": {"cell": {"a": 3.219, "b": 4.616, "c": 9.067}, "sites": [["Ta", "4g", 0, 0.25, 0.1309], ["W", "4g", 0, 0.25, 0.6192]], "relaxed_in": "r²SCAN", "starting_structure": "a calculated one from the Alexandria database"}, "ground_state": {"method": "r²SCAN", "program": "dft", "energy_above_hull_meV_per_atom": 63, "magnetic_order": "none"}, "notes_on_the_results": {"notes": ["The free electrons' plasma energy is 7.14 eV (7.7 along a, 7.0 along b and 6.7 along c). The plasmon is given for light polarised along a, where the crystal conducts best. That polarisation's ε₁ first rises through zero at 2.16 eV, but with an ε₂ of 21 that is too damped to count as a plasmon. That polarisation has no plasmon up to 24 eV.", "Up to 8 eV, the mean ε₂ of the transitions between bands has a local peak of 20 at 5.5 eV. For light polarised along a, the ε₂ of the transitions between bands is already over 1 at 0.3 eV, the lowest energy that is looked at, so no onset is given.", "At 633 nm, depending on the polarisation, it reflects 57% along a, 56% along b and 59% along c, a contrast of 2 points by the unrounded values.", "The absorption of a small sphere of it in water has no strong, clear peak between 0.5 and 5 eV, but rises to 30 μm² per μm³ by 5 eV. The sphere's plasmon needs ε₁ near −3.5 and a small ε₂.", "From 2.17 eV to 3.43 eV, ε₁ is negative for one polarisation and positive for another, and that is the widest of several such stretches. But to count as hyperbolic it has to be larger in size than ε₂ in both, and no such range is 0.05 eV wide. Within that stretch it comes nearest at 3.08 eV, where ε is −0.39 + 18i along a, 2.0 + 17i along b and −1.6 + 18i along c.", "The remaining notes are on the crystal's structure and ground state.", "The crystal lies 63 meV per atom above another structure of this formula, one from OQMD in space group Imma."]}, "run_times": {"this_property": ["r²SCAN single point with independent-particle optics (4 atoms, 1,024 k-points, 69 bands, k·p interpolation between the k-points): 82 s on 4 vCPUs (AMD EPYC)."]}}